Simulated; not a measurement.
{"formula": "Tl2CeP2S7", "space_group": "P2_1/c", "property": "a calculation that gave no result", "of": "the band gap in LAK, TASK, mTASK or HLE17, semilocal stand-ins for a hybrid", "method": {"name": "a meta-GGA made for gaps, starting from the crystal as relaxed in r²SCAN+rVV10", "program": "VASP 6.6.1", "settings": {"functional": "HLE17"}, "in_general": "Each meta-GGA is self-consistent on the ground state's structure and magnetic order, without spin–orbit coupling. Against measured gaps, our mean signed errors for s–p semiconductors and for insulators over 4.5 eV were: TASK +0.1 and −0.5 eV, mTASK +0.4 and +0.5, LAK −0.2 and −2.4, HLE17 −0.3 and −1.7, and r²SCAN −0.6 and −2.5. All were low for oxides with empty d shells, and TASK averaged −0.7 in oxides and fluorides. VASP gives the levels, and our own scripts find the band edges. Any check in GPAW calls Libxc through a wrapper of our own for LAK and HLE17, and makes some of its PAW files afresh."}, "notes": ["Its times may leave out other runs that it had begun."], "structure": {"cell": {"a": 9.219, "b": 6.714, "c": 20.46, "beta": 107.95}, "sites": [["Tl", "4e", 0.1782, 0.0152, 0.3145], ["Tl", "4e", 0.2465, 0.5153, 0.4907], ["Ce", "4e", 0.3373, 0.0277, 0.6514], ["P", "4e", 0.034, 0.0074, 0.453], ["P", "4e", 0.4312, 0.5121, 0.334], ["S", "4e", 0.0494, 0.2445, 0.6005], ["S", "4e", 0.0734, 0.7484, 0.0997], ["S", "4e", 0.2178, 0.0003, 0.7661], ["S", "4e", 0.2622, 0.0229, 0.4885], ["S", "4e", 0.4111, 0.0577, 0.2175], ["S", "4e", 0.4486, 0.7458, 0.3994], ["S", "4e", 0.4758, 0.2376, 0.8935]], "relaxed_in": "r²SCAN+rVV10", "starting_structure": "a measured one from the Crystallography Open Database"}, "notes_on_the_results": {"notes": ["It was stopped before it finished."]}, "run_times": {"this_calculation": ["VASP, HLE17 ground state and band-edge search, including its r²SCAN start, unfinished (48 atoms, 18 k-points, spin-polarised): 8.0 h on 60 vCPUs (AMD EPYC)."]}}